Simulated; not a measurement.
{"formula": "Nb7S8", "space_group": "P3m1", "property": "orbital make-up of the electronic states", "method": {"name": "r²SCAN, with Löwdin's projections of the states", "program": "our DFT code", "known_error": "In our tests on 61 crystals, our DFT code and VASP agreed within 0.05 eV on a centre and 1 point on a share nine times in ten, but another choice of orbitals often changes a share by 10 to 60% of itself, and typically moves a centre by 0.1 eV, or by 0.3 for an early metal's d and 0.7 for a metal's p."}, "notes": ["Our DFT code projects the states on free atoms' orbitals, made orthogonal by Löwdin's method, and our own script averages over energy, so counts and shares are approximate.", "A shell's centre is the mean energy of the middle 80% of its filled states, over all its element's atoms, and its marks are the means around their 10% and 90% points. Its count includes its share of the bonds, so a formally empty shell has one too.", "Energies are from the Fermi level, and states are counted down to −17 eV. A shell may have gaps between its marks, so its centre is a mean and needn't be a level. Weight in a distant band can pull a mark far out, and the centre too.", "Densities of states are of both spins, and are converged to about 5%, except beside narrow peaks and in dips. Those at the Fermi level are averaged over about 0.1 eV, so beside a steep edge they take in its tail.", "The rest of the states lies in shells that aren't named, such as most elements' outer s, or in no orbital, as between the atoms. Most metals' empty p shells aren't projected on, so their neighbours' counts and shares take in part of that weight."], "caution": "The crystal's structure or ground state is in some doubt; see the notes after the results.", "values": {"filled_shells": {"Nb 4d": {"electrons_per_atom": 4.3, "centre_eV": -3.42, "lower_mark_eV": null, "upper_mark_eV": -0.6}, "S 3p": {"electrons_per_atom": 4.4, "centre_eV": -5.43, "lower_mark_eV": -7.2, "upper_mark_eV": -3.3}}, "states_at_the_fermi_level_per_eV_per_atom": 0.56, "mean_states_per_eV_per_atom_in_ranges_from_the_fermi_level": {"−1.5 to 0 eV": 0.4, "−0.3 to 0 eV": 0.47, "0 to 0.3 eV": 0.53, "0 to 1.5 eV": 0.65}, "shares_at_the_fermi_level_percent": {"Nb 4d": 78, "S 3p": 15, "the rest": 7}, "states_at_the_fermi_level_per_eV_per_atom_of_its_element": {"Nb 4d": 0.95, "S 3p": 0.15}}, "structure": {"cell": {"a": 6.782, "c": 6.372}, "sites": [["Nb", "1a", 0, 0, 0], ["Nb", "3d", 0.473, 0.527, 0.4922], ["Nb", "3d", 0.526, 0.474, 0.9913], ["S", "1b", "1/3", "2/3", 0.2005], ["S", "1c", "2/3", "1/3", 0.6973], ["S", "3d", 0.1636, 0.8364, 0.7522], ["S", "3d", 0.8376, 0.1624, 0.259]], "relaxed_in": "r²SCAN", "starting_structure": "a calculated one from the Materials Project"}, "ground_state": {"method": "r²SCAN", "program": "our DFT code", "energy_above_hull_meV_per_atom": 54, "magnetic_order": "none", "kind_of_order_is_decided_in_this_method": false}, "notes_on_the_results": {"notes": ["Part of Nb 4d lies far down, among the s bands, which pull its lower mark down to −9.1 eV, so that isn't given as a value.", "Within 1.5 eV of the Fermi level the density of states, per eV and atom and averaged over about 0.1 eV, is highest (0.99) at the upper end of that range. Within 1.5 eV of the Fermi level it is lowest (0.15) at −0.80 eV.", "The remaining notes are on the crystal's structure and ground state.", "The magnetic order is undecided, since the lowest states are too close to rank with confidence."]}, "run_times": {"this_property": ["Our DFT code, r²SCAN single point with density of states (15 atoms, 6×6×6 k-mesh, 11×11×11 k-mesh for the density of states): 41 s on 16 vCPUs (AMD EPYC)."]}}